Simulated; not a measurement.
{"formula": "Sb2(SO4)3", "space_group": "P2_1/c", "property": "Mössbauer parameters", "of": {"nucleus": "121Sb"}, "method": {"name": "r²SCAN", "program": "dft", "known_error": "In our tests its isomer shifts missed 16 measured ones by 0.5 mm/s on average, and its quadrupole couplings missed 83 measured ones of various elements, three of them Sb's, by 10% in the median."}, "notes": ["The parameters are for atoms at rest. Velocities are for the γ ray of 37.13 keV. The coupling is eQVzz, for the ground level's tabulated quadrupole moment Q of −543 mb (Stone, IAEA, INDC(NDS)-0833, 2021). A site's number counts its element's sites in the structure's order.", "The isomer shift is against InSb, from the density at the nucleus by a straight line that is fitted to the measured shifts of 16 sites. In our tests that line put InSb itself at +0.47 mm/s, and not at zero. How well it ranks similar crystals hasn't been tested.", "Spin–orbit coupling is left out, which can move the gradients at and beside Sb. In our tests it moved some heavy elements' by next to nothing, and Bi's in Bi₂Se₃ by over half.", "The remaining notes are on the crystal's structure and ground state.", "The gap in r²SCAN is typically 20 to 30% too narrow, by our tests.", "With spin–orbit coupling a gap in r²SCAN is usually too narrow, so it needn't be nearer the real one than the gap without."], "caution": "The crystal's structure or ground state is in some doubt; see the notes after the results.", "structure": {"cell": {"a": 13.169, "b": 4.822, "c": 17.804, "beta": 126.43}, "sites": [["Sb", "4e", 0.1223, 0.1969, 0.4429], ["Sb", "4e", 0.3487, 0.0552, 0.7793], ["S", "4e", 0.1625, 0.6297, 0.6091], ["S", "4e", 0.1779, 0.6759, 0.3306], ["S", "4e", 0.4419, 0.0574, 0.6123], ["O", "4e", 0.0524, 0.5058, 0.5981], ["O", "4e", 0.0948, 0.5537, 0.2387], ["O", "4e", 0.1551, 0.5606, 0.3989], ["O", "4e", 0.1361, 0.5912, 0.0705], ["O", "4e", 0.1702, 0.5248, 0.8338], ["O", "4e", 0.2072, 0.057, 0.0666], ["O", "4e", 0.2712, 0.641, 0.7112], ["O", "4e", 0.3128, 0.5882, 0.3714], ["O", "4e", 0.3184, 0.0663, 0.5193], ["O", "4e", 0.4339, 0.5474, 0.1851], ["O", "4e", 0.4701, 0.1115, 0.3938], ["O", "4e", 0.4849, 0.1422, 0.1313]], "relaxed_in": "r²SCAN", "starting_structure": "a calculated one from the Open Quantum Materials Database"}, "values": {"sites": {"Sb1": {"isomer_shift_mm_per_s": -9.81, "quadrupole_coupling_mm_per_s": 8.39, "Vzz_1e21_V_per_m2": -19.1, "asymmetry": 0.2, "Vzz_axis": "at 36° to its shortest bond (to O)"}, "Sb2": {"isomer_shift_mm_per_s": -8.29, "quadrupole_coupling_mm_per_s": 12.98, "Vzz_1e21_V_per_m2": -29.6, "asymmetry": 0.11, "Vzz_axis": "at 38° to its shortest bond (to O)"}}, "mean_isomer_shift_mm_per_s": -9.05}, "ground_state": {"method": "r²SCAN", "program": "dft", "energy_above_hull_meV_per_atom": 0, "magnetic_order": "none"}, "notes_on_the_results": {"notes": ["By Löwdin's projections, Sb1's valence shell holds 1.86 s and 1.49 p electrons, of which the p orbital along the axis of Vzz holds 0.58 electrons, and the two across it 0.46 each on average; Sb2's valence shell holds 1.83 s and 1.56 p electrons, of which the p orbital along the axis of Vzz holds 0.66 electrons, and the two across it 0.45 each on average. These counts move charge from anions to cations, so they compare only between sites with like neighbours, and to about 0.03 electron. In our tests such counts followed large changes of a gradient, but not always those of about 10%. In a few test crystals an s electron was worth about −19 mm/s of shift, and a p electron +1.", "The remaining notes are on the crystal's structure and ground state.", "The ground state's band edges weren't searched for again with spin–orbit coupling, so its gap with that may be too wide."]}, "run_times": {"this_property": ["r²SCAN single point with electric field gradients (68 atoms, 48 k-points): 38 s on 16 vCPUs (AMD EPYC).", "r²SCAN single point (68 atoms, 48 k-points): 60 s on 16 vCPUs (AMD EPYC).", "Together these used 26 vCPU-minutes."]}}